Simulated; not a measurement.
{"formula": "InSnSe", "space_group": "P-3m1", "property": "electric field gradients and quadrupole couplings", "method": {"name": "r²SCAN+rVV10", "program": "dft", "known_error": "In our tests on 74 crystals, 83 quadrupole couplings of various elements lay typically 10% from the measured ones, and within 25% four times in five, though small ones can be far off."}, "notes": ["The gradients are for atoms at rest. Vzz is the tensor's principal value of largest size. A coupling is the size of eQVzz/h, for the isotope's tabulated quadrupole moment Q (Stone, IAEA, INDC(NDS)-0833, 2021).", "Spin–orbit coupling is left out, which can move the gradients at and beside In and Sn. In our tests it moved some heavy elements' by next to nothing, and Bi's in Bi₂Se₃ by over half."], "caution": "Some of these results are doubtful; see the notes after them.", "structure": {"cell": {"a": 4.276, "c": 11.943}, "sites": [["In", "2d", "1/3", "2/3", 0.2177], ["Sn", "2d", "1/3", "2/3", 0.4517], ["Se", "2d", "1/3", "2/3", 0.8747]], "relaxed_in": "r²SCAN+rVV10", "starting_structure": "a calculated one from the Alexandria database"}, "values": {"sites": {"In": {"Vzz_1e21_V_per_m2": -8.99, "asymmetry": 0.0, "Vzz_axis": "along c (towards a neighbouring Sn)", "isotope": "115In", "quadrupole_coupling_size_MHz": 168, "highest_NQR_line_MHz": 28.0}, "Sn": {"Vzz_1e21_V_per_m2": 3.75, "asymmetry": 0.0}, "Se": {"Vzz_1e21_V_per_m2": -16.2, "asymmetry": 0.0}}}, "ground_state": {"method": "r²SCAN+rVV10", "program": "dft", "energy_above_hull_meV_per_atom": 86, "magnetic_order": "none"}, "notes_on_the_results": {"notes": ["By Löwdin's projections, In's p orbital along the axis of Vzz holds 0.62 electrons, and the two across it 0.48 each on average. These counts move charge from anions to cations, so they compare only between sites with like neighbours, and to about 0.03 electron. In our tests an imbalance of under 0.2 electron followed the gradient poorly.", "At Sn and Se, a coarser mesh of k-points may change the gradient by up to a quarter, or by 0.04 × 10²¹ V/m² where it is small."]}, "run_times": {"this_property": ["r²SCAN+rVV10 single point with electric field gradients, 2 runs (6 atoms): 9 s (1,125 k-points) and 12 s (2,541 k-points) on 16 vCPUs (AMD EPYC).", "r²SCAN+rVV10 single point (6 atoms, 576 k-points): 19 s on 4 vCPUs (AMD EPYC).", "Together these used 6.9 vCPU-minutes."]}}